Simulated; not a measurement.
{"formula": "Ca2PtAu3Al4", "space_group": "P-4m2", "property": "Mössbauer parameters", "of": {"nucleus": "197Au"}, "method": {"name": "r²SCAN", "program": "dft", "known_error": "Those of linear gold(I) were 11 to 38% too small, and those of square-planar gold(III) up to 1.9 mm/s off, most of all where the measured one is near zero."}, "notes": ["Spin–orbit coupling is left out, which can move the gradients at and beside Pt and Au. In our tests it moved some heavy elements' by next to nothing, and Bi's in Bi₂Se₃ by over half.", "Where the asymmetry is near 1, the signs and Vzz's axis say little.", "The line was fitted to shifts from −1.47 to +2.45 mm/s, so one outside that range may be further off."], "caution": "Some of these results are doubtful; see the notes after them.", "values": {"sites": {"Au1": {"isomer_shift_mm_per_s": null, "quadrupole_splitting_mm_per_s": 1.08, "Vzz_1e21_V_per_m2": 10.2, "asymmetry": 0, "Vzz_axis": "along c"}, "Au2": {"isomer_shift_mm_per_s": null, "quadrupole_splitting_mm_per_s": -0.16, "Vzz_1e21_V_per_m2": -1.31, "asymmetry": 0.9, "Vzz_axis": "along c (towards a neighbouring Al)"}}}, "structure": {"cell": {"a": 4.34, "c": 10.49}, "sites": [["Ca", "2g", 0, 0.5, 0.2449], ["Pt", "1a", 0, 0, 0], ["Au", "1b", 0.5, 0.5, 0], ["Au", "2g", 0, 0.5, 0.6367], ["Al", "1c", 0.5, 0.5, 0.5], ["Al", "1d", 0, 0, 0.5], ["Al", "2g", 0, 0.5, 0.8775]], "relaxed_in": "r²SCAN", "starting_structure": "a calculated one from the Alexandria database"}, "ground_state": {"method": "r²SCAN", "program": "dft", "energy_above_hull_meV_per_atom": 47, "magnetic_order": "none"}, "notes_on_the_results": {"notes": ["The parameters are for atoms at rest. Velocities are for the γ ray of 77.3 keV. The splitting has the sign of eQVzz, for the ground level's tabulated quadrupole moment Q of +547 mb (Stone, IAEA, INDC(NDS)-0833, 2021). A site's number counts its element's sites in the structure's order.", "At Au1 the isomer shift comes out as +4.45 mm/s.", "At Au1, a coarser mesh of k-points changes the quadrupole splitting by 0.07 mm/s.", "At Au2 the isomer shift comes out as +5.84 mm/s.", "At Au2, a coarser mesh of k-points changes the quadrupole splitting by 0.01 mm/s.", "By Löwdin's projections in the DFT code, Au1's d orbitals hold 9.59 electrons, and dxy + dx²−y² − (dxz + dyz)/2 − dz² is −0.01, with z along the axis of Vzz; Au2's d orbitals hold 9.57 electrons, and dxy + dx²−y² − (dxz + dyz)/2 − dz² is 0.00, with z along the axis of Vzz. These counts move charge from anions to cations, so they compare only between sites with like neighbours, and to about 0.03 electron. A positive imbalance makes Vzz more positive, but uneven p orbitals, which aren't counted, often outweigh it.", "The isomer shift is against a source in Pt, from the density at the nucleus by a straight line that is fitted to the measured shifts of 12 sites. It misses those by nearly a fifth of their range, so the shift isn't given as a value."]}, "run_times": {"this_property": ["r²SCAN single point with electric field gradients (10 atoms, 1,960 k-points): 2.2 min on 4 vCPUs (Intel Xeon).", "r²SCAN single point with electric field gradients on a coarser k-mesh as a check (10 atoms, 968 k-points): 60 s on 4 vCPUs (Intel Xeon).", "r²SCAN single point (10 atoms, 432 k-points): 29 s on 4 vCPUs (AMD EPYC).", "Together these used 15 vCPU-minutes."]}}